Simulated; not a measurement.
{"conductor": "Rh (fcc)", "space_group": "Fm-3m (225)", "shape": "a free-standing (110) film", "atoms_in_the_bare_cut's_repeat": "Rh2", "nominal_thickness_nm_at_r²SCAN's_lattice": 0.27, "series": ["The (110) films of Rh (fcc)"], "about": "The ballistic conductance counts the channels that are open along the current, with the atoms at rest. It's the most that this perfect periodic structure could pass, with ideal contacts, and isn't a resistivity: a real line conducts far less once it's longer than a mean free path, and roughness can scatter its surface's states most.", "method": "Plane-wave PAW DFT in VASP, in r²SCAN, PBEsol, RPBE and PBEsol+SOC, at 450 eV, with the datasets Rh_pv, about 15 Å of vacuum and no dipole correction. The structure is r²SCAN's, and in PBEsol and RPBE it's scaled evenly to that method's own bulk volume, without being relaxed again. PBEsol+SOC adds spin–orbit coupling to PBEsol's converged potential, without further self-consistency. The self-consistent run, which gives the work function, has a Gaussian smearing of 0.06 eV, and k-points that span 60 Å or more. In its fixed potential we took the bands and their slopes at 564 k-points in r²SCAN, on a mesh that is 2 times as fine near the Fermi level. Our own script then continued each level linearly across its cell of that mesh, found the chemical potential at 300 K, and averaged the number of open channels over the electrons' energies. The bulk's values are calculated likewise, along the same direction. The nominal thickness is that of a layer that holds the conductor's atoms at the bulk's mean volume for an atom. The excess energy is at 0 K, over as much of the bulk crystal as its atoms make. 1 fΩ m² is 10⁻¹⁵ Ω m², and one quantum is 77.5 µS.", "structure_found_by": "It's a flat cut through the crystal. It keeps r²SCAN's bulk lattice along its plane, in the shortest repeat. PBEsol relaxed all its atoms, both as cut and from a shaken start with no symmetry. The shaken one ended no lower, to within 3 meV, so r²SCAN then relaxed the other. Longer repeats and other packings weren't searched, so it needn't be the lowest form, and a real film might reconstruct or break up. r²SCAN's relaxation has 0.1 eV of smearing, and k-points that span 40 Å or more. With those it also tried a start with parallel moments and one with mixed signs. No moment of 0.1 μB stayed that lowers the cell by 3 meV, so the final runs start with no spin.", "tests": "Our sums gave free electrons' exact conductance within 1% in one, two and three dimensions, but they can miscount at a node or a small gap, usually upwards, unless the mesh there is very fine. Several metals' bulk conductances are within about 1% of those that a second code, our DFT code, gave by another method, and CoSi's and CuAl2's within 3%. A finer mesh moved most tested bulks' by at most about 1%. In seven films, of Cu, Ru, Mo, NiAl, MoP, CoSi and NbAs, a cutoff of 600 eV, 5 Å more vacuum, denser k-points or a finer mesh for the bands moved r²SCAN's conductance by at most 1.1%, its excess energy by 0.4% and its work function by 0.03 eV (0.7%). ", "lab_check": "The conductance hasn't been checked against measurements. The work functions missed our check, on 24 clean faces of ten elements, in films of 1.5 nm or more, against Derry, Kern and Worth's recommended values (as arXiv:1902.07811 quotes them). On average r²SCAN's were 0.28 eV (5.9%) off, PBEsol's 0.20 eV (4.2%) and RPBE's 0.41 eV (8.7%), mostly too low, where our mark was 5%. Their changes between faces were 38 to 43% off, against a mark of 35%, though about 89% had the right sign.", "results": {"r²SCAN": {"ballistic_conductance_along": {"[1-10]": {"in_quanta_of_2e2_over_h_per_nm_of_width": 6.98, "per_area_of_the_cross_section_per_fOhm_m2": 2.01, "the_bulk's_per_fOhm_m2": 2.31, "over_the_bulk's": 0.869, "quanta_with_the_chemical_potential_shifted_by_eV": {"-0.2": 6.21, "-0.1": 6.55, "+0.1": 7.4, "+0.2": 7.79}, "conductivity_over_the_bulk's_if_all_states_had_one_lifetime": 0.843}, "[001]": {"in_quanta_of_2e2_over_h_per_nm_of_width": 5.03, "per_area_of_the_cross_section_per_fOhm_m2": 1.45, "the_bulk's_per_fOhm_m2": 2.38, "over_the_bulk's": 0.609, "quanta_with_the_chemical_potential_shifted_by_eV": {"-0.2": 4.38, "-0.1": 4.51, "+0.1": 5.6, "+0.2": 6.23}, "conductivity_over_the_bulk's_if_all_states_had_one_lifetime": 0.33}}, "density_of_states_at_the_chemical_potential_per_eV_and_atom_of_the_conductor": 1.21, "the_bulk's_density_of_states": 1.23, "work_function_eV": 5.11, "excess_energy_eV_per_atom": 1.358, "excess_energy_per_nominal_surface_J_m2": 2.13}, "PBEsol": {"lengths_scaled_by": 0.9935, "ballistic_conductance_along": {"[1-10]": {"in_quanta_of_2e2_over_h_per_nm_of_width": 7.03, "per_area_of_the_cross_section_per_fOhm_m2": 2.04, "the_bulk's_per_fOhm_m2": 2.33, "over_the_bulk's": 0.876, "quanta_with_the_chemical_potential_shifted_by_eV": {"-0.2": 6.51, "-0.1": 6.63, "+0.1": 7.46, "+0.2": 7.88}, "conductivity_over_the_bulk's_if_all_states_had_one_lifetime": 0.842}, "[001]": {"in_quanta_of_2e2_over_h_per_nm_of_width": 4.99, "per_area_of_the_cross_section_per_fOhm_m2": 1.45, "the_bulk's_per_fOhm_m2": 2.39, "over_the_bulk's": 0.604, "quanta_with_the_chemical_potential_shifted_by_eV": {"-0.2": 4.73, "-0.1": 4.57, "+0.1": 5.58, "+0.2": 6.25}, "conductivity_over_the_bulk's_if_all_states_had_one_lifetime": 0.307}}, "density_of_states_at_the_chemical_potential_per_eV_and_atom_of_the_conductor": 1.27, "the_bulk's_density_of_states": 1.24, "work_function_eV": 5.18, "excess_energy_eV_per_atom": 1.49, "excess_energy_per_nominal_surface_J_m2": 2.36}, "RPBE": {"lengths_scaled_by": 1.0128, "ballistic_conductance_along": {"[1-10]": {"in_quanta_of_2e2_over_h_per_nm_of_width": 6.93, "per_area_of_the_cross_section_per_fOhm_m2": 1.97, "the_bulk's_per_fOhm_m2": 2.26, "over_the_bulk's": 0.872, "quanta_with_the_chemical_potential_shifted_by_eV": {"-0.2": 6.33, "-0.1": 6.47, "+0.1": 7.4, "+0.2": 7.88}, "conductivity_over_the_bulk's_if_all_states_had_one_lifetime": 0.841}, "[001]": {"in_quanta_of_2e2_over_h_per_nm_of_width": 4.98, "per_area_of_the_cross_section_per_fOhm_m2": 1.42, "the_bulk's_per_fOhm_m2": 2.33, "over_the_bulk's": 0.609, "quanta_with_the_chemical_potential_shifted_by_eV": {"-0.2": 4.61, "-0.1": 4.49, "+0.1": 5.63, "+0.2": 6.34}, "conductivity_over_the_bulk's_if_all_states_had_one_lifetime": 0.321}}, "density_of_states_at_the_chemical_potential_per_eV_and_atom_of_the_conductor": 1.39, "the_bulk's_density_of_states": 1.38, "work_function_eV": 4.95, "excess_energy_eV_per_atom": 1.118, "excess_energy_per_nominal_surface_J_m2": 1.71}, "PBEsol+SOC": {"lengths_scaled_by": 0.9935, "ballistic_conductance_along": {"[1-10]": {"in_quanta_of_2e2_over_h_per_nm_of_width": 6.96, "per_area_of_the_cross_section_per_fOhm_m2": 2.02, "the_bulk's_per_fOhm_m2": 2.28, "over_the_bulk's": 0.884, "quanta_with_the_chemical_potential_shifted_by_eV": {"-0.2": 6.37, "-0.1": 6.53, "+0.1": 7.36, "+0.2": 7.73}, "conductivity_over_the_bulk's_if_all_states_had_one_lifetime": 0.808}, "[001]": {"in_quanta_of_2e2_over_h_per_nm_of_width": 4.76, "per_area_of_the_cross_section_per_fOhm_m2": 1.38, "the_bulk's_per_fOhm_m2": 2.35, "over_the_bulk's": 0.588, "quanta_with_the_chemical_potential_shifted_by_eV": {"-0.2": 4.34, "-0.1": 4.25, "+0.1": 5.37, "+0.2": 5.98}, "conductivity_over_the_bulk's_if_all_states_had_one_lifetime": 0.294}}, "density_of_states_at_the_chemical_potential_per_eV_and_atom_of_the_conductor": 1.28, "the_bulk's_density_of_states": 1.24}}, "agreement_on_the_conductance_per_area": {"[1-10]": {"range_across_methods_as_percent_of_their_mean": 3, "it_is": "below the bulk's in every method"}, "[001]": {"range_across_methods_as_percent_of_their_mean": 5, "it_is": "below the bulk's in every method"}}, "inside_the_film": {"about": "In r²SCAN. The shares of the conductance along [1-10] weigh each state by its projections on the atoms' spheres, which favour d orbitals.", "layers": 2, "spacings_of_the_top_layers_in_the_bulk_and_here_A": [[1.345, 0.922]], "percent_of_the_conductance_by_layer_from_the_top": [["Rh", 50.0], ["Rh", 50.0]]}, "structure_in_r²SCAN": {"repeat_A": [[2.6902, 0.0, 0.0], [0.0, 3.8045, 0.0]], "currents'_directions": {"[1-10]": [1.0, 0.0, 0.0], "[001]": [0.0, 1.0, 0.0]}, "atoms_A": [["Rh", 1.345, 1.902, 7.689], ["Rh", 0.0, 0.0, 8.611]]}, "run_times": ["r²SCAN relaxation of a bulk crystal, in VASP, 2 runs (1 atoms): 15 to 30 s each on 16 vCPUs (AMD EPYC).", "r²SCAN bands of a bulk crystal, in VASP (1 atoms): 231 s on 16 vCPUs (Intel Xeon).", "PBEsol relaxation of a bulk crystal, in VASP, 2 runs (1 atoms): 5 to 12 s each on 16 vCPUs (AMD EPYC).", "PBEsol bands of a bulk crystal, in VASP (1 atoms): 99 s on 16 vCPUs (AMD EPYC).", "RPBE relaxation of a bulk crystal, in VASP, 2 runs (1 atoms): 14 to 16 s each on 16 vCPUs (AMD EPYC).", "RPBE bands of a bulk crystal, in VASP (1 atoms): 103 s on 16 vCPUs (AMD EPYC).", "PBEsol bands with spin–orbit coupling of a bulk crystal, in VASP (1 atoms): 323 s on 16 vCPUs (AMD EPYC).", "PBEsol relaxation of a film, in VASP, 2 runs (2 atoms): 28 to 83 s each on 16 vCPUs (AMD EPYC).", "r²SCAN relaxation of a film, in VASP (2 atoms): 66 s on 16 vCPUs (AMD EPYC).", "r²SCAN single point of a film, in VASP, 2 runs (2 atoms): 123 to 174 s each on 16 vCPUs (AMD EPYC).", "r²SCAN bands of a film, in VASP (2 atoms): 359 s on 16 vCPUs (AMD EPYC).", "r²SCAN single point of a bulk crystal, in VASP (1 atoms): 80 s on 16 vCPUs (AMD EPYC).", "PBEsol bands of a film, in VASP (2 atoms): 199 s on 16 vCPUs (AMD EPYC).", "PBEsol single point of a bulk crystal, in VASP (1 atoms): 42 s on 16 vCPUs (Intel Xeon).", "RPBE bands of a film, in VASP (2 atoms): 157 s on 16 vCPUs (AMD EPYC).", "RPBE single point of a bulk crystal, in VASP (1 atoms): 30 s on 16 vCPUs (AMD EPYC).", "PBEsol bands with spin–orbit coupling of a film, in VASP (2 atoms): 547 s on 16 vCPUs (AMD EPYC)."]}